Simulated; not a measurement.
{"subject": "Diffusion of one W adatom on Nb(110)", "series": ["Adatoms on Nb(110), in which the adatom changes", "W adatoms on metals' bcc (110) faces, in which the substrate's metal changes"], "substrate": "The cell has Nb₆₄ and one adatom, in 11.41 × 11.41 Å at 109°, and is 22.5 Å high. It was cut from the bcc crystal (a = 3.294 Å in r²SCAN+rVV10), with close-packed rows along x, and its lowest 32 atoms are held. The clean slab was relaxed in each semilocal method, also from one random shake, which found nothing lower by over 0.02 eV. No other reconstruction was tried, whatever the real face does.", "method": {"r²SCAN+rVV10": "Plane-wave PAW in the DFT code, with a cutoff of 450 eV (the middle of a smooth one), 3 × 3 k-points centred on Γ, Gaussian smearing of 0.15 eV extrapolated to zero, and a dipole correction. Spin is collinear, with a free moment. Each site and saddle is converged to 0.03 eV/Å on DFT's own forces, and each saddle's DFT curvature along its path is negative or nearly zero, unless a doubt says otherwise. Forces had an SCF tolerance of 1e-6 eV an atom, which is looser than the default. Each energy had the default, and the program's search for lower electronic states.", "PBEsol": "Converged in the same way at its own lattice constant (-0.7%), with a cutoff of 420 eV. Its points began at r²SCAN+rVV10's, and it had no search of its own for other sites or paths.", "RPBE": "Converged in the same way at its own lattice constant (+1.1%), with a cutoff of 420 eV. Its points began at r²SCAN+rVV10's, and it had no search of its own for other sites or paths.", "search": "The learned potential PET-MAD-S v1.6.0 and then PET-OMAD-S v1.0.0, corrected to this case's 12 r²SCAN+rVV10 points, proposed the structures. From 6 unlike places it found 1 site and traced 2 paths between sites, and 1 exchange with one surface atom, of which DFT followed the lowest if it came within about 0.6 eV of the hops. Every energy here is DFT's, but which sites a saddle joins, and the stability of each point in other directions, rest on that corrected potential. An exchange that DFT didn't follow can still end far below the adatom's lowest site.", "left_out": "The energies have no zero-point or thermal part, and no spin–orbit coupling. The cell is neutral, and the surface has no defects but those named."}, "known_errors": ["Against 87 measured barriers on flat faces, mostly of metals, r²SCAN+rVV10's median error is 26% (0.08 eV), more often too high than too low, which misses our mark of 20%. Between cases that share an adatom or a substrate and differ by over 0.1 eV, it has the right order in 169 of 186 pairs, with a mean error of 47% of the mean difference. The measurements have errors too, and those of different laboratories sometimes differ severalfold. On the 67 that all three have, the median errors are 25% in r²SCAN+rVV10, 26% in PBEsol and 19% in RPBE.", "Against 26 measured adsorption energies of metal atoms, nearly all on metals, r²SCAN+rVV10's median error is 26% (0.53 eV; always guessing the measured median gives 15%), and it binds too strongly in 21. That misses our mark of 10%.", "A harder search from other starts, begun on another potential, was made for 24 random cases of this sort. It changed none of 31 barriers by over 0.03 eV, and 2 more had a value in only one of the searches. Rearranged structures are only met by chance, and it met one over 0.1 eV below the usual search's lowest in 1 of those cases. In one its lowest site was 1.6 eV (20%) higher.", "In 15 random cases on flat metals, two more layers with a finer k-mesh and more vacuum changed barriers by a mean of 0.01 eV (2% of their mean size) and at most 0.03 eV, and adsorption energies by a mean of 0.04 eV (1% or less of their mean size) and at most 0.14 eV. In 1 case the larger cell gave no barrier. In one more the two cells' lowest sites were unlike structures, 2.8 eV apart.", "In 11 random cases on flat metals, a wider cell changed barriers by a mean of 0.01 eV (3% of their mean size) and at most 0.07 eV, and adsorption energies by a mean of 0.04 eV (1% of their mean size) and at most 0.11 eV. In one more the two cells' lowest sites were unlike structures, 1.1 eV apart."], "meanings": "An adsorption energy is from the clean slab and the free atom, and is negative where the atom binds. A barrier for hopping is the highest saddle on the lowest route that was found from the adatom's lowest site to a copy of it, less that site's energy. A structure counts as rearranged, and not as a site, if an atom of the slab has left its place, or if the adatom lies over 2 Å below where it would touch the slab from above (by covalent radii).", "energies_eV": {"barrier for hopping, in the easiest direction": {"r²SCAN+rVV10": 0.559, "PBEsol": 0.565, "RPBE": 0.523}, "adsorption energy": {"r²SCAN+rVV10": -5.928, "PBEsol": -6.736, "RPBE": -5.572}}, "agreement_between_methods": ["The barrier for hopping spans 0.042 eV among these 3 methods, or 8% of their mean size.", "The adsorption energy spans 1.164 eV among these 3 methods, or 19% of their mean size.", "They agree on the sign of each energy that more than one of them gives."], "rates_per_second": {"about": "At 25, 100, 250 and 400 °C, for crossing one copy of that saddle from the site that its barrier counts from, by transition-state theory with no tunnelling or recrossing. Every method takes r²SCAN+rVV10's prefactors, which treat the adatom alone, on a held slab, as a quantum harmonic oscillator. The prefactors haven't been checked against measurements, and an error of 0.1 eV in a barrier changes a rate 49-fold at 25 °C and 5.6-fold at 400 °C.", "hopping, in the easiest direction": {"prefactor": "1.5e12, 1.5e12, 1.5e12, 1.5e12 (from vibrations of 1.5, 2.9 and 4.9 THz at the site, and 2.8 and 5.0 THz across the saddle)", "r²SCAN+rVV10": "5.4e2, 4.2e4, 6.2e6, 9.8e7", "PBEsol": "4.2e2, 3.5e4, 5.4e6, 8.9e7", "RPBE": "2.2e3, 1.3e5, 1.4e7, 1.8e8", "fastest_over_slowest": "5.1, 3.7, 2.5, 2.1"}}, "routes_in_r²SCAN+rVV10": {"barrier for hopping, in the easiest direction": "Routes of this height span the whole plane. On the corrected potential one of them has 1 move, of 2.9 Å, and advances by (2.9, 0.0) Å."}, "sites_and_saddles_in_r²SCAN+rVV10": {"lowest site": {"place": "a long bridge (the lattice's own site)", "nearest_neighbours_A": "2 Nb at 2.43, 2 Nb at 2.81", "height_over_the_clean_slab's_outermost_atom_A": 1.62, "most_displaced_atom_of_the_slab": "Nb, by 0.13 Å", "adatom's_Bader_charge_e": -0.64, "adatom's_Hirshfeld_moment_muB": 0.0, "change_in_the_work_function_eV": -0.28, "atoms_around_the_adatom_A": "W 0.00 0.00 0.00; Nb -0.98 -1.39 -1.73; Nb 0.99 1.39 -1.74; Nb -1.93 1.37 -1.50; Nb 1.94 -1.37 -1.50; Nb 0.00 0.00 -3.96"}, "saddle of the hop": {"energy_over_the_lowest_site_eV": 0.559, "place": "a short bridge", "nearest_neighbours_A": "2 Nb at 2.39", "height_over_the_clean_slab's_outermost_atom_A": 1.75, "most_displaced_atom_of_the_slab": "Nb, by 0.19 Å", "adatom's_Bader_charge_e": -0.58, "adatom's_Hirshfeld_moment_muB": 0.0, "change_in_the_work_function_eV": -0.27, "adatom's_rough_share_of_the_motion_along_the_path": 0.88, "atoms_around_the_adatom_A": "W 0.00 0.00 0.00; Nb 0.55 -1.44 -1.82; Nb -0.55 1.44 -1.82; Nb -2.28 -1.24 -1.64; Nb 2.28 1.25 -1.64; Nb 3.44 -1.40 -1.72; Nb -3.44 1.40 -1.72"}}, "clean_surface": {"work_function_eV": {"r²SCAN+rVV10": 4.67, "PBEsol": 4.6, "RPBE": 4.35}, "top_layer's_d_band_centre_from_the_Fermi_level_eV": {"r²SCAN+rVV10": {"Nb": 0.98}}}, "free_atom": {"moment_muB": {"r²SCAN+rVV10": 6.0, "PBEsol": 6.0, "RPBE": 6.0}, "note": "Each is that method's lowest state, while the real atom has 4 unpaired electrons (by ASE's table)."}, "run_times": ["r²SCAN+rVV10 relaxation of a bulk metal in the DFT code (1 atoms): 10 s on 8 vCPUs (AMD EPYC).", "r²SCAN+rVV10 relaxation of a clean slab (64 atoms): 424 s on 16 vCPUs (AMD EPYC).", "search for sites and paths on the learned potential PET-MAD-S v1.6.0 (65 atoms): 239 s on 8 vCPUs (AMD EPYC).", "r²SCAN+rVV10 single points that steer the search in the DFT code, 3 runs (65 atoms): 278 to 869 s each on 16 vCPUs (Intel Xeon).", "search for sites and paths on the learned potential PET-OMAD-S v1.0.0, corrected to the DFT points so far, 2 runs (65 atoms): 89 to 148 s each on 8 vCPUs (AMD EPYC, Intel Xeon).", "r²SCAN+rVV10 points that settle a minimum, and its search for lower states, in the DFT code (65 atoms): 687 s on 16 vCPUs (AMD EPYC).", "r²SCAN+rVV10 points that settle a saddle, and its search for lower states, in the DFT code (65 atoms): 1,666 s on 16 vCPUs (Intel Xeon).", "r²SCAN+rVV10 single point of a clean slab, with the search for lower states, in the DFT code (64 atoms): 1,320 s on 16 vCPUs (Intel Xeon).", "r²SCAN+rVV10 states of a free atom in the DFT code (1 atoms): 31 s on 8 vCPUs (AMD EPYC).", "r²SCAN+rVV10 single points for the adatom's vibrations in the DFT code, 2 runs (65 atoms): 284 to 500 s each on 16 vCPUs (AMD EPYC, Intel Xeon).", "PBEsol relaxation of a bulk metal in the DFT code (1 atoms): 8 s on 8 vCPUs (AMD EPYC).", "PBEsol relaxation of a clean slab, 2 runs (64 atoms): 22 to 318 s each on 16 vCPUs (AMD EPYC).", "PBEsol single point of a clean slab, with the search for lower states, in the DFT code (64 atoms): 333 s on 16 vCPUs (AMD EPYC).", "PBEsol states of a free atom in the DFT code (1 atoms): 13 s on 8 vCPUs (AMD EPYC).", "PBEsol points that settle a minimum, and its search for lower states, in the DFT code (65 atoms): 279 s on 16 vCPUs (AMD EPYC).", "PBEsol points that settle a saddle, and its search for lower states, in the DFT code (65 atoms): 388 s on 16 vCPUs (AMD EPYC).", "RPBE relaxation of a bulk metal in the DFT code (1 atoms): 8 s on 8 vCPUs (AMD EPYC).", "RPBE relaxation of a clean slab, 2 runs (64 atoms): 37 to 348 s each on 16 vCPUs (AMD EPYC).", "RPBE single point of a clean slab, with the search for lower states, in the DFT code (64 atoms): 356 s on 16 vCPUs (AMD EPYC).", "RPBE states of a free atom in the DFT code (1 atoms): 13 s on 8 vCPUs (AMD EPYC).", "RPBE points that settle a minimum, and its search for lower states, in the DFT code (65 atoms): 745 s on 16 vCPUs (Intel Xeon).", "RPBE points that settle a saddle, and its search for lower states, in the DFT code (65 atoms): 544 s on 16 vCPUs (Intel Xeon)."]}